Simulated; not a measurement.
{"material": "amorphous SiO₂/largely crystalline HfO₂ with an oxide layer of 75% Ba and 25% Eu", "family": "dipole layers between amorphous silica and largely crystalline hafnia", "design": {"dopant": "Eu", "codopant": "Ba", "share": 75}, "added_cations_1e14_per_cm2": {"Ba": 5.44, "Eu": 1.81}, "method": "Learned potentials made this structure. NEP89 quenched the two films, and PET-MAD relaxed them, and then, with every mass set to 25 u, melted the middle of the stack at 5000 K, held it at 3200 K for 4.5 ps, cooled it to 1400 K in 9 ps and then to 100 K, and relaxed it. r²SCAN in VASP at 420 eV (PAW, Γ point, dipole correction) then relaxed it for up to 12 steps, towards 0.12 eV/Å. Atoms tagged 0 stayed where the potentials put them, and those tagged 2 moved as one body. A threshold shift is the vacuum step of a blank, which is the same stack with a layer of HfO₂, less this stack's. The learned potential is poor for open 4f shells, so it melted Y in place of Eu, and only the DFT relaxation tells the two apart. There Eu is trivalent, with its 4f electrons held in the core, so their levels are left out of the gap. Our DFT code has no PAW file of Eu, Gd or Yb with 4f in the core, so VASP calculated these cells. The undoped ones are our DFT code's.", "check_against_measurements": "This method missed its check: for six elements, differences between mean shifts were 0.32 V off, where 0.25 was allowed and predicting no change gives 0.44. That supports a large change's direction, and not its size. The other quantities are unchecked. No measured shift was compared for Ba. No measured shift was compared for Eu.", "limits": "There is no silicon channel, gate metal or fixed charge, and the layer was put at the interface by hand. The potentials have no explicit long-range electrostatics. PET-MAD's energies favour large dipoles more than r²SCAN's do, so it probably exaggerates differences between layers. The slab's free faces can set its gap. The melt's height is fixed by an assumed volume for each oxide, which the added thickness mostly repeats.", "note": "This is one small glass. Its step scatters from glass to glass by 0.6 to 1.2 V, depending on the layer, so only the mean of many is a prediction. A state's shares are of its weight inside VASP's PAW spheres, and another division would give other shares.", "zero_of_the_shifts": "The blank only adds HfO₂ to HfO₂, which should shift nothing, yet its vacuum step lies 0.26 ± 0.05 V from that of the stack with no layer, for an unknown cause. So the zero of these shifts is unsure by about that much, and those from the blank were mostly more negative than the measured ones.", "threshold_shift_of_all_cells_V": {"mean": -1.198, "standard_error": 0.086, "cells": 127, "mean_from_the_stack_with_no_layer": -0.934}, "r2SCAN": {"vacuum_step_hafnia_less_silica_eV": 0.983, "slab_gap_eV": 2.702, "highest_filled_state_shares": {"O": 0.94, "Si": 0.0, "Hf": 0.06, "Eu": 0.0, "Ba": 0.0}, "lowest_empty_state_shares": {"O": 0.52, "Si": 0.31, "Hf": 0.05, "Eu": 0.01, "Ba": 0.11}, "threshold_shift_V": -2.576, "largest_force_left_eV_per_angstrom": 0.393, "dopants": {"Ba": {"effective_coordination_number": 5.57, "oxygen_bond_angstrom": 2.705, "share_of_its_oxygens_on_Si": 0.5, "share_of_its_oxygens_on_Hf": 0.56}, "Eu": {"effective_coordination_number": 5.73, "oxygen_bond_angstrom": 2.3, "share_of_its_oxygens_on_Si": 0.25, "share_of_its_oxygens_on_Hf": 0.75}}, "Si_O_Si_bridges": 44, "oxygens_on_one_Si": 8, "O_O_bonds": 0}, "structure_from_the_learned_potentials": {"cell_angstrom": [10.5, 10.5, 29.0], "elements": "O O O Si O Si O Si O O O Si Si O Si O Si O O Si O O O Si Si O O O Si Si O Si O Si O Si O Si O Si O O Si O Si O O O O Si O O O O O O O O O O Si O Si O Si O O O O O Si O O O O O Hf O Hf Hf Hf Hf O O O O Hf O O Hf O O Hf O O Hf O O Hf O O O Hf O O O O Hf O Hf Hf O O O Hf O Hf O Hf O Hf O O Hf O O O O O O O O O O Hf Hf O Hf O Hf O O Hf O O Eu Eu Ba Ba O O O O Ba O Ba O O O Ba Ba", "tags": "00010110010111000001011011011100011010101001101101001010110000110101000111112111221121212222221222112111212122122211121211122221211211212212211211111111111111111", "positions_angstrom": [[5.747, 2.725, 7.387], [1.735, 3.892, 5.418], [0.318, 4.396, 7.565], [6.124, 3.214, 8.894], [6.294, 5.914, 7.247], [3.71, 4.815, 10.439], [2.499, 4.648, 9.338], [0.259, 4.372, 5.938], [9.318, 0.576, 5.157], [9.286, 6.716, 11.535], [5.131, 6.697, 5.151], [0.89, 9.469, 11.63], [0.858, 4.908, 9.066], [10.077, 10.39, 12.001], [8.843, 1.992, 5.817], [10.344, 5.91, 5.534], [7.461, 5.685, 8.349], [9.013, 8.357, 5.797], [1.593, 8.544, 7.521], [6.58, 9.255, 10.771], [6.5, 4.325, 5.196], [5.577, 8.926, 9.567], [2.237, 10.254, 11.902], [5.953, 2.95, 5.798], [1.472, 8.046, 9.061], [6.834, 7.966, 11.725], [3.918, 0.04, 8.384], [0.129, 4.075, 10.207], [10.424, 6.81, 12.728], [4.208, 8.919, 8.725], [9.634, 3.344, 5.327], [9.035, 6.769, 5.999], [1.346, 0.962, 8.189], [2.226, 4.556, 13.148], [5.721, 2.501, 12.547], [6.416, 5.857, 5.618], [0.627, 9.031, 10.059], [2.049, 9.017, 6.038], [6.371, 1.945, 9.887], [10.226, 0.905, 8.22], [7.347, 6.57, 9.674], [4.352, 7.884, 7.49], [3.193, 3.701, 6.146], [0.858, 6.567, 9.127], [7.652, 6.582, 11.261], [0.735, 9.336, 5.181], [3.005, 8.294, 9.638], [1.09, 5.638, 12.614], [9.304, 1.963, 7.386], [6.417, 1.564, 11.474], [8.743, 6.346, 7.571], [9.842, 10.011, 7.493], [9.644, 6.673, 14.084], [4.4, 3.028, 5.233], [8.032, 9.786, 10.271], [3.531, 5.275, 6.627], [4.91, 3.982, 9.667], [4.25, 6.098, 11.164], [7.236, 1.981, 5.482], [2.794, 10.474, 6.146], [9.833, 9.723, 5.893], [7.792, 6.409, 5.043], [8.979, 0.401, 10.94], [8.067, 1.49, 11.74], [3.943, 6.858, 6.254], [9.843, 1.122, 9.772], [7.516, 4.09, 8.666], [0.853, 8.141, 12.564], [2.828, 7.73, 5.44], [3.059, 2.506, 7.269], [2.815, 0.906, 7.498], [5.91, 10.492, 11.626], [10.288, 5.041, 18.92], [3.035, 0.993, 19.391], [9.042, 2.895, 20.307], [1.545, 1.164, 15.706], [0.457, 5.595, 23.526], [3.494, 2.451, 17.305], [7.628, 3.627, 16.239], [0.328, 5.919, 17.268], [2.208, 8.259, 22.422], [7.456, 5.596, 23.526], [6.698, 8.812, 17.71], [0.722, 10.018, 18.173], [7.457, 6.848, 21.943], [6.758, 7.765, 15.163], [9.206, 8.259, 22.425], [7.527, 4.763, 14.455], [7.454, 4.124, 22.139], [5.703, 3.008, 22.428], [0.455, 9.374, 22.139], [9.205, 4.448, 23.954], [7.458, 0.343, 23.532], [7.454, 1.597, 21.951], [5.754, 8.142, 20.28], [0.456, 0.342, 23.533], [5.711, 9.696, 23.954], [2.206, 4.446, 23.956], [2.288, 0.644, 17.567], [2.208, 3.404, 20.251], [7.459, 9.377, 22.135], [4.337, 6.626, 16.361], [0.579, 8.518, 19.44], [4.523, 9.416, 14.758], [5.701, 1.64, 23.905], [2.265, 8.65, 20.367], [2.204, 6.888, 23.894], [3.9, 2.855, 19.328], [5.706, 6.891, 23.896], [3.955, 5.595, 23.524], [7.353, 9.18, 19.542], [3.953, 4.122, 22.136], [9.204, 9.694, 23.957], [9.208, 1.638, 23.905], [0.513, 2.937, 15.862], [9.51, 7.379, 16.765], [5.17, 8.413, 16.326], [2.204, 1.636, 23.907], [0.325, 3.322, 19.573], [5.704, 4.45, 23.95], [8.164, 6.503, 15.562], [7.264, 2.56, 17.855], [7.32, 5.403, 17.071], [2.204, 3.005, 22.431], [0.456, 6.847, 21.941], [3.956, 6.848, 21.941], [2.209, 9.693, 23.952], [6.051, 0.254, 19.853], [9.208, 6.889, 23.898], [9.139, 8.27, 20.145], [1.361, 7.245, 18.232], [0.456, 1.595, 21.949], [3.75, 9.716, 17.451], [3.047, 3.941, 11.783], [9.204, 3.007, 22.43], [3.89, 4.686, 16.559], [3.953, 1.596, 21.949], [5.709, 8.259, 22.422], [9.632, 4.577, 16.127], [3.958, 0.343, 23.532], [3.961, 9.375, 22.138], [0.566, 2.38, 17.845], [7.389, 1.779, 19.69], [0.456, 4.122, 22.139], [8.515, 0.264, 19.025], [5.612, 4.571, 13.427], [4.127, 9.626, 19.763], [6.583, 5.577, 19.631], [9.128, 10.261, 16.615], [7.104, 5.257, 11.927], [5.725, 3.01, 20.239], [1.793, 4.652, 16.425], [4.322, 4.658, 18.458], [1.801, 2.051, 10.69], [9.137, 2.251, 15.396], [3.968, 1.3, 14.625], [1.361, 3.344, 13.807], [3.445, 5.128, 14.036], [5.401, 3.665, 15.517], [9.225, 3.812, 12.746], [3.809, 8.102, 12.717]]}, "structure_after_r2SCAN": {"cell_angstrom": [10.5, 10.5, 29.0], "elements": "O O O Si O Si O Si O O O Si Si O Si O Si O O Si O O O Si Si O O O Si Si O Si O Si O Si O Si O Si O O Si O Si O O O O Si O O O O O O O O O O Si O Si O Si O O O O O Si O O O O O Hf O Hf Hf Hf Hf O O O O Hf O O Hf O O Hf O O Hf O O Hf O O O Hf O O O O Hf O Hf Hf O O O Hf O Hf O Hf O Hf O O Hf O O O O O O O O O O Hf Hf O Hf O Hf O O Hf O O Eu Eu Ba Ba O O O O Ba O Ba O O O Ba Ba", "tags": "00010110010111000001011011011100011010101001101101001010110000110101000111112111221121212222221222112111212122122211121211122221211211212212211211111111111111111", "positions_angstrom": [[5.747, 2.725, 7.387], [1.735, 3.892, 5.418], [0.318, 4.396, 7.565], [6.14, 3.205, 8.889], [6.294, 5.914, 7.247], [3.741, 4.853, 10.312], [2.542, 4.654, 9.202], [0.259, 4.372, 5.938], [9.318, 0.576, 5.157], [9.307, 6.798, 11.399], [5.131, 6.697, 5.151], [0.835, 9.397, 11.649], [0.91, 4.88, 9.04], [10.043, 10.358, 11.982], [8.843, 1.992, 5.817], [10.344, 5.91, 5.534], [7.461, 5.685, 8.349], [9.013, 8.357, 5.797], [1.593, 8.544, 7.521], [6.561, 9.254, 10.768], [6.5, 4.325, 5.196], [5.573, 8.918, 9.552], [2.212, 10.14, 11.861], [5.953, 2.95, 5.798], [1.458, 8.024, 9.058], [6.844, 7.973, 11.714], [3.918, 0.04, 8.384], [0.206, 4.015, 10.17], [10.405, 6.722, 12.625], [4.202, 8.917, 8.731], [9.634, 3.344, 5.327], [9.035, 6.769, 5.999], [1.346, 0.962, 8.189], [2.266, 4.568, 12.97], [5.68, 2.514, 12.505], [6.416, 5.857, 5.618], [0.574, 8.942, 10.079], [2.049, 9.017, 6.038], [6.369, 1.93, 9.86], [10.226, 0.905, 8.22], [7.314, 6.569, 9.658], [4.352, 7.884, 7.49], [3.193, 3.701, 6.146], [0.871, 6.538, 9.09], [7.668, 6.604, 11.24], [0.735, 9.336, 5.181], [2.98, 8.316, 9.624], [1.13, 5.647, 12.403], [9.304, 1.963, 7.386], [6.387, 1.574, 11.463], [8.743, 6.346, 7.571], [9.842, 10.011, 7.493], [9.583, 6.314, 13.906], [4.4, 3.028, 5.233], [8.005, 9.777, 10.229], [3.531, 5.275, 6.627], [4.945, 4.012, 9.587], [4.241, 6.206, 10.921], [7.236, 1.981, 5.482], [2.794, 10.474, 6.146], [9.833, 9.723, 5.893], [7.792, 6.409, 5.043], [8.953, 0.376, 10.917], [8.04, 1.453, 11.72], [3.943, 6.858, 6.254], [9.844, 1.096, 9.768], [7.516, 4.09, 8.666], [0.729, 8.13, 12.663], [2.828, 7.73, 5.44], [3.059, 2.506, 7.269], [2.815, 0.906, 7.498], [5.881, 10.497, 11.598], [10.442, 4.487, 18.674], [3.167, 0.436, 19.033], [9.142, 2.304, 19.913], [1.926, 0.908, 15.314], [0.581, 4.972, 23.143], [3.679, 2.034, 17.113], [7.998, 3.083, 16.026], [0.458, 5.462, 17.092], [2.332, 7.636, 22.039], [7.58, 4.972, 23.143], [6.967, 8.253, 17.215], [0.906, 9.542, 17.746], [7.581, 6.225, 21.56], [6.52, 6.647, 14.765], [9.33, 7.636, 22.042], [7.716, 4.18, 14.358], [7.578, 3.501, 21.756], [5.827, 2.385, 22.046], [0.579, 8.751, 21.756], [9.329, 3.824, 23.571], [7.582, -0.28, 23.149], [7.578, 0.974, 21.568], [5.927, 7.524, 19.87], [0.58, -0.281, 23.15], [5.835, 9.073, 23.571], [2.33, 3.822, 23.573], [2.434, 0.214, 17.214], [2.303, 2.78, 19.937], [7.583, 8.753, 21.752], [4.353, 6.254, 16.414], [0.651, 8.128, 19.117], [4.994, 9.012, 14.48], [5.825, 1.017, 23.522], [2.337, 8.13, 20.022], [2.328, 6.265, 23.511], [4.039, 2.287, 19.123], [5.83, 6.268, 23.513], [4.079, 4.972, 23.142], [7.52, 8.543, 19.159], [4.077, 3.499, 21.753], [9.328, 9.071, 23.574], [9.332, 1.015, 23.522], [0.78, 2.55, 15.542], [9.589, 6.896, 16.595], [5.315, 7.928, 16.059], [2.327, 1.012, 23.524], [0.449, 2.755, 19.273], [5.827, 3.827, 23.568], [8.246, 5.96, 15.47], [7.498, 1.698, 17.364], [7.592, 4.774, 16.979], [2.328, 2.382, 22.048], [0.58, 6.224, 21.558], [4.08, 6.225, 21.558], [2.332, 9.07, 23.569], [6.24, -0.383, 19.412], [9.332, 6.266, 23.515], [9.259, 7.636, 19.793], [1.469, 6.809, 17.988], [0.58, 0.972, 21.566], [3.918, 9.289, 17.008], [3.1, 3.992, 11.619], [9.328, 2.384, 22.047], [3.96, 4.315, 16.572], [4.077, 0.973, 21.566], [5.833, 7.636, 22.039], [9.827, 4.161, 15.86], [4.082, -0.28, 23.149], [4.085, 8.752, 21.755], [0.728, 1.863, 17.5], [7.549, 1.129, 19.321], [0.58, 3.499, 21.756], [8.76, -0.388, 18.806], [5.702, 4.785, 13.597], [4.234, 9.01, 19.387], [6.742, 4.961, 19.44], [9.271, 9.95, 16.346], [7.207, 5.271, 11.944], [5.928, 2.36, 19.866], [1.922, 4.215, 16.259], [4.414, 4.167, 18.437], [1.87, 1.966, 10.841], [9.437, 1.817, 15.098], [4.568, 1.035, 14.704], [1.429, 3.274, 13.52], [3.39, 5.262, 13.864], [5.375, 3.474, 15.415], [9.314, 3.719, 12.513], [3.717, 7.962, 12.634]]}, "run_times": ["melt and quench of 2 cells with the learned potential PET-MAD, 64 runs (161 atoms): 1,944 to 5,264 s each on 4 vCPUs (AMD EPYC, Intel Xeon).", "r²SCAN relaxation in VASP, 128 runs (161 atoms): 1,142 to 6,429 s each on 16 vCPUs (AMD EPYC, Intel Xeon).", "HSE06 single point in VASP, 4 runs (161 atoms): 1,401 to 2,580 s each on 16 vCPUs (AMD EPYC)."]}